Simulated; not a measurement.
{"formula": "LiCaBiCl6", "space_group": "P-31c", "property": "refractive index and optical absorption", "method": {"name": "r²SCAN+rVV10 by independent particles, moved to HSE06's gap, without excitons, local fields, phonons or spin–orbit coupling", "program": "dft", "known_error": "In our tests on 54 crystals with direct gaps over 1.2 eV, it missed the refractive index measured below the gap by 3% on average, while Abbe numbers were about a quarter too high, and absorption near the edge was often only half the measured."}, "notes": ["If p, d or f levels of Bi form a band edge, spin–orbit coupling mixes them, which can shrink the spread between polarisations.", "The onsets share the error of HSE06's gap. In our tests on 56 compounds of Tl, Pb or Bi, HSE06 without spin–orbit coupling missed the measured gap by 0.5 eV on average, and was usually too wide.", "The remaining notes are on the crystal's structure and ground state.", "Without spin–orbit coupling, the gap in r²SCAN+rVV10 of a compound of Pb, Bi or Po can be far wider than the real one, as it is in PbTe and Bi₂Te₃.", "With spin–orbit coupling a gap in r²SCAN+rVV10 is usually too narrow, so it needn't be nearer the real one than the gap without."], "caution": "Some of these results are doubtful; see the notes after them.", "values": {"refractive_index_at_long_wavelengths": 1.91, "electronic_permittivity": 3.65, "refractive_index_at_589_nm": 1.97, "refractive_index_at_589_nm_by_polarisation": {"across c": 1.98, "along c": 1.94}, "birefringence_at_long_wavelengths": 0.038, "birefringence_at_589_nm": 0.04, "abbe_number": 24, "onset_of_direct_absorption_at_1_per_μm_eV": 5.06, "onset_above_band_gap_eV": 0.0, "onset_of_direct_absorption_at_10_per_μm_eV": 5.14, "direct_absorption_at_589_nm_per_μm": 0, "efficiency_of_an_ideal_solar_cell_0.5_μm_thick_by_direct_absorption_percent": 0.0}, "structure": {"cell": {"a": 6.789, "c": 11.605}, "sites": [["Li", "2b", 0, 0, 0], ["Ca", "2c", "1/3", "2/3", 0.25], ["Bi", "2d", "2/3", "1/3", 0.25], ["Cl", "12i", 0, 0.3301, 0.6211]], "relaxed_in": "r²SCAN+rVV10", "starting_structure": "a calculated one from the Alexandria database"}, "ground_state": {"method": "r²SCAN+rVV10", "program": "dft", "energy_above_hull_meV_per_atom": 32, "magnetic_order": "none"}, "notes_on_the_results": {"notes": ["Every transition is moved up by 0.58 eV, which makes the least direct gap 5.06 eV, as in HSE06. That is also its band gap.", "The transition across r²SCAN+rVV10's least direct gap, at A, is allowed: its Kane energy 2|p|²/m is 1.12 eV, as a mean over polarisations (0.00 across c and 3.4 along c). Several states lie at each end, and the Kane energy is summed over those at one end.", "Some polarisation reaches 1 per μm at 5.06 eV, and at 5.21 eV all of them do, a spread of 0.14 eV. By axis, it is first reached at 5.21 eV across c and 5.06 eV along c.", "Up to 12 eV, the mean ε₂, smoothed by 0.1 eV, has 5 peaks, of which the lowest in energy and the most prominent are 7.2 at 5.4 eV, 8.6 at 6.5 eV, 3.8 at 10.1 eV and 4.1 at 11.6 eV.", "Spin–orbit coupling, which is left out, narrows the least direct gap by 1.14 eV, and may move the onsets by as much."]}, "run_times": {"this_property": ["HSE06 single point with band energies (18 atoms, 18 k-points, bands at 3 k-points): 16 s on 16 vCPUs (AMD EPYC).", "r²SCAN+rVV10 single point with independent-particle optics (18 atoms, 48 k-points, 164 bands, k·p interpolation between the k-points): 1.8 min on 4 vCPUs (Intel Xeon).", "r²SCAN+rVV10 single point with independent-particle optics (18 atoms, 48 k-points, 1 k-point for the optics, 52 empty bands): 42 s on 4 vCPUs (Intel Xeon).", "Together these used 14 vCPU-minutes."]}}